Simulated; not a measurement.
{"formula": "Hf6FeRh5", "space_group": "Cmmm", "property": "relaxed structure and formation energy", "method": {"name": "r²SCAN", "program": "dft", "known_error": "On magnetic metals in our tests, it missed measured formation enthalpies by 0.08 eV per atom and volumes by 2% on average. Its competing phases and elements may have used any of our builds. Put on one zero, their energies agreed within 0.13 meV per atom in nine of ten, but about one magnetic run in fifty ended in another state."}, "notes": ["A learned potential took the relaxation's first steps, and DFT finished it. No distortion of lower symmetry was looked for, except any that an order of spins or orbitals brings, so the crystal may be unstable against one.", "The values with spin–orbit coupling rest on a further run, with no atom moved and the spins started along c. All the others leave it out.", "The hull is built from a list of measured and predicted phases of these elements, in the same method. Most of those were relaxed by a learned potential and then loosely by DFT, which in a few left the potential's cell as it was.", "In our tests the cohesive energies of 22 transition metals missed by 0.4 eV per atom on average, and a compound carries its elements' errors in proportion.", "The states at the Fermi level are averaged over about 0.1 eV.", "A label such as Hf1 counts that element's sites, in the structure's order.", "The formation energy is relative to hcp Hf, ferromagnetic bcc Fe and fcc Rh.", "Our list of phases has no other structure of this formula, so none was compared.", "r²SCAN puts the magnetic metals Cr, Fe and Co too low in energy beside many of their compounds, so one that has been made can seem unstable, most of all where that element is among its competing phases. In our tests, the formation energies of CoSb, Co₂P, Zr₂Co, HfCo₂, FeGe, FeSi and Cr₃Si lay about 0.1 to 0.2 eV per atom above measured ones, but those of Pt's alloys with Cr or Fe (CrPt₃, FePt, FePt₃ and Fe₃Pt) lay about as far below.", "r²SCAN can give a metal moments that are too large, or that the real one lacks, and can choose the wrong order."], "caution": "Some of these results are doubtful; see the notes after them.", "values": {"formation_energy_eV_per_atom": -0.77, "energy_above_hull_meV_per_atom": 52, "cohesive_energy_eV_per_atom": 6.61, "band_gap_eV": 0.0, "states_at_fermi_level_per_eV_per_atom": 0.69, "unenhanced_sommerfeld_coefficient_mJ_per_K2_per_mol_of_atoms": 1.63, "density_g_per_cm3": 13.33, "volume_Å3_per_atom": 17.04, "magnetic_order": "antiferromagnetic", "kind_of_order_is_decided_in_this_method": true, "net_moment_μB_per_formula_unit": 0.0, "formation_energy_with_spin_orbit_eV_per_atom": -0.778, "band_gap_with_spin_orbit_eV": 0.0, "states_at_fermi_level_with_spin_orbit_per_eV_per_atom": 0.69, "dimensions_of_bonding": 3, "is_polar": false, "nearest_neighbours_Å": {"Hf–Fe": 2.78, "Hf–Rh": 2.79}, "neighbours": {"Hf1": "2 Fe at 2.79 Å, 6 Rh (4 at 2.82 and 2 at 2.84 Å) and 6 Hf (1 at 3.17, 4 at 3.23 and 1 at 3.27 Å)", "Hf2": "1 Fe at 2.78 Å, 7 Rh at 2.79 to 2.82 Å and 6 Hf at 3.20 to 3.30 Å", "Fe": "8 Hf (4 at 2.78 and 4 at 2.79 Å) and 6 Rh (2 at 3.22 and 4 at 3.28 Å)", "Rh1": "8 Hf (4 at 2.79 and 4 at 2.82 Å), 2 Fe at 3.22 Å and 4 Rh at 3.27 Å", "Rh2": "8 Hf (4 at 2.80, 2 at 2.81 and 2 at 2.82 Å), 4 Rh (2 at 3.21 and 2 at 3.22 Å) and 2 Fe at 3.28 Å", "Rh3": "8 Hf (4 at 2.81, 2 at 2.82 and 2 at 2.84 Å) and 6 Rh (4 at 3.22 and 2 at 3.27 Å)"}, "lowest_mixture_of_other_formulas": [{"formula": "HfRh", "space_group": "Cmcm", "share_of_atoms": 0.75, "formation_energy_eV_per_atom": -0.946, "structure_is_by_analogy": true}, {"formula": "HfFe2", "space_group": "Fd-3m", "share_of_atoms": 0.125, "formation_energy_eV_per_atom": -0.256, "structure_is_from": "the Materials Project"}, {"formula": "Hf2Rh", "space_group": "Fd-3m", "share_of_atoms": 0.125, "formation_energy_eV_per_atom": -0.639, "structure_is_from": "the Materials Project"}], "energy_above_that_mixture_meV_per_atom": 52}, "structure": {"cell": {"a": 4.595, "b": 13.819, "c": 6.44}, "sites": [["Hf", "4k", 0, 0, 0.246], ["Hf", "8n", 0, 0.3359, 0.2486], ["Fe", "2b", 0.5, 0, 0], ["Rh", "2c", 0.5, 0, 0.5], ["Rh", "4i", 0, 0.1689, 0], ["Rh", "4j", 0, 0.1684, 0.5]], "relaxed_in": "r²SCAN", "before_relaxation": {"source": "a calculated one from the Alexandria database", "space_group": "Cmmm", "cell": {"a": 4.601, "b": 13.786, "c": 6.499}, "sites": [["Hf", "4k", 0, 0, 0.2451], ["Hf", "8n", 0, 0.3361, 0.2482], ["Fe", "2b", 0.5, 0, 0], ["Rh", "2c", 0.5, 0, 0.5], ["Rh", "4i", 0, 0.1676, 0], ["Rh", "4j", 0, 0.1675, 0.5]]}}, "notes_on_the_results": {"notes": ["Against the structure on which the magnetic orders were first compared, the lowest one's relaxation strains the crystal by up to 2.5%."]}, "run_times": {"relaxation_and_ground_state": ["The learned potential PET-OMat, first guess at the structure, which DFT may not use (12 atoms): 9 s on 4 vCPUs (Intel Xeon).", "r²SCAN single point, 6 runs (12 atoms): from 13 s (160 k-points, light settings) to 63 s (160 k-points, spin-polarised, light settings) on 4 vCPUs, summing to 4.8 min.", "r²SCAN single point, 12 runs (spin-polarised): from 10 s (12 atoms, 192 k-points, light settings) to 3.2 min (48 atoms, 48 k-points, light settings) on 16 vCPUs, summing to 9.4 min.", "r²SCAN relaxation, 4 runs (spin-polarised): from 24 s (12 atoms, 192 k-points, 7 steps) to 9.3 min (24 atoms, 216 k-points, 6 steps) on 16 vCPUs, summing to 12 min.", "r²SCAN single point with band energies (24 atoms, 216 k-points, bands at 128 k-points, spin-polarised): 92 s on 16 vCPUs (AMD EPYC).", "r²SCAN single point with density of states (24 atoms, 64 k-points, 512-point k-mesh for the density of states, spin-polarised): 38 s on 16 vCPUs (AMD EPYC).", "r²SCAN+SOC single point with density of states (24 atoms, 64 k-points, 512-point k-mesh for the density of states): 3.7 min on 16 vCPUs (AMD EPYC).", "Together these used 7.7 vCPU-hours."]}}